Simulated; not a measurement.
{"formula": "Ca2Rh4SnSb3", "space_group": "P-4m2", "property": "orbital make-up of the electronic states", "method": {"name": "r²SCAN, with Löwdin's projections of the states", "program": "our DFT code", "known_error": "In our tests on 61 crystals, our DFT code and VASP agreed within 0.05 eV on a centre and 1 point on a share nine times in ten, but another choice of orbitals often changes a share by 10 to 60% of itself, and typically moves a centre by 0.1 eV, or by 0.3 for an early metal's d and 0.7 for a metal's p."}, "notes": ["Our DFT code projects the states on free atoms' orbitals, made orthogonal by Löwdin's method, and our own script averages over energy, so counts and shares are approximate.", "A shell's centre is the mean energy of the middle 80% of its filled states, over all its element's atoms, and its marks are the means around their 10% and 90% points. Its count includes its share of the bonds, so a formally empty shell has one too.", "Energies are from the Fermi level, and states are counted down to −12 eV, or −17 for Sn 5s, Sn 5p, Sb 5s and Sb 5p. A shell may have gaps between its marks, so its centre is a mean and needn't be a level. Weight in a distant band can pull a mark far out, and the centre too.", "Densities of states are of both spins, and are converged to about 5%, except beside narrow peaks and in dips. Those at the Fermi level are averaged over about 0.1 eV, so beside a steep edge they take in its tail.", "The rest of the states lies in shells that aren't named, such as most elements' outer s, or in no orbital, as between the atoms. Most metals' empty p shells aren't projected on, so their neighbours' counts and shares take in part of that weight.", "The empty d shell of Ca is projected on for the shares, and not for the counts.", "The d shell of Ca is wide enough to take in part of the neighbours' states, so its weight at the Fermi level can be too high.", "These states are calculated without spin–orbit coupling, which would split Sb 5p and Sn 5p."], "values": {"filled_shells": {"Rh 4d": {"electrons_per_atom": 8.6, "centre_eV": -2.67, "lower_mark_eV": -4.6, "upper_mark_eV": -1.2}, "Sn 5s": {"electrons_per_atom": 1.4, "centre_eV": -7.97, "lower_mark_eV": -10.5, "upper_mark_eV": -3.1}, "Sn 5p": {"electrons_per_atom": 2.8, "centre_eV": -3.48, "lower_mark_eV": null, "upper_mark_eV": -0.6}, "Sb 5s": {"electrons_per_atom": 1.6, "centre_eV": -10.29, "lower_mark_eV": -11.3, "upper_mark_eV": -5.6}, "Sb 5p": {"electrons_per_atom": 3.5, "centre_eV": -3.9, "lower_mark_eV": -5.7, "upper_mark_eV": -0.8}}, "states_at_the_fermi_level_per_eV_per_atom": 0.49, "mean_states_per_eV_per_atom_in_ranges_from_the_fermi_level": {"−1.5 to 0 eV": 0.54, "−0.3 to 0 eV": 0.51, "0 to 0.3 eV": 0.55, "0 to 1.5 eV": 0.45}, "shares_at_the_fermi_level_percent": {"Rh 4d": 46, "Sb 5p": 24, "Ca 3d": 14, "Sn 5p": 7, "Sb 5s": 2, "Sn 5s": 1, "the rest": 7}, "states_at_the_fermi_level_per_eV_per_atom_of_its_element": {"Ca 3d": 0.34, "Rh 4d": 0.56, "Sn 5s": 0.039, "Sn 5p": 0.33, "Sb 5s": 0.026, "Sb 5p": 0.39}}, "structure": {"cell": {"a": 4.4, "c": 10.888}, "sites": [["Ca", "2g", 0, 0.5, 0.2475], ["Rh", "1a", 0, 0, 0], ["Rh", "1b", 0.5, 0.5, 0], ["Rh", "2g", 0, 0.5, 0.6326], ["Sn", "1c", 0.5, 0.5, 0.5], ["Sb", "1d", 0, 0, 0.5], ["Sb", "2g", 0, 0.5, 0.8677]], "relaxed_in": "r²SCAN", "starting_structure": "a calculated one from the Alexandria database"}, "ground_state": {"method": "r²SCAN", "program": "our DFT code", "energy_above_hull_meV_per_atom": 40, "magnetic_order": "none"}, "notes_on_the_results": {"notes": ["Part of Sn 5p lies far down, among the s bands, which pull its lower mark down to −7.8 eV, so that isn't given as a value.", "Within 1.5 eV of the Fermi level the density of states, per eV and atom and averaged over about 0.1 eV, is highest (0.78) at the lower end of that range. Within 1.5 eV of the Fermi level it is lowest (0.27) at +1.30 eV."]}, "run_times": {"this_property": ["Our DFT code, r²SCAN single point with density of states, 2 runs (10 atoms, 256 k-points, 1,350-point k-mesh for the density of states): 41 s each on 16 vCPUs (AMD EPYC).", "Of these, the runs added for the analysis of the shells (methods run: r²SCAN) used 11 vCPU-minutes.", "Of these, the runs added for the analysis of the Fermi level (methods run: r²SCAN) used 11 vCPU-minutes.", "A calculation may also rest on runs that weren't added for it."]}}